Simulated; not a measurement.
{"formula": "Al2WO6", "space_group": "P4_2/mnm", "property": "band gap", "method": {"name": "HSE06, without phonons or spin–orbit coupling, but for the values that name the coupling", "program": "dft", "known_error": "In our tests on 25 oxides of early transition metals to which it gave 2 to 4 eV, HSE06 missed the measured gap, mostly an edge of absorption, by 0.4 eV on average, and was usually too wide."}, "notes": ["The change that spin–orbit coupling makes to the gap is from HSE06 made self-consistent with it."], "structure": {"cell": {"a": 4.486, "c": 8.604}, "sites": [["Al", "4e", 0, 0, 0.3359], ["W", "2a", 0, 0, 0], ["O", "4f", 0.3048, 0.3048, 0], ["O", "8j", 0.3017, 0.3017, 0.3338]], "relaxed_in": "r²SCAN", "starting_structure": "a calculated one from the Alexandria database"}, "values": {"band_gap_eV": 3.05, "gap_type": "direct", "valence_top_at": "Γ", "conduction_bottom_at": "Γ", "least_direct_gap_eV": 3.05, "band_gap_with_spin_orbit_eV": 3.04, "least_direct_gap_with_spin_orbit_eV": 3.04}, "ground_state": {"method": "r²SCAN", "program": "dft", "energy_above_hull_meV_per_atom": 13, "band_gap_eV": 2.01, "band_gap_with_spin_orbit_eV": 2.0, "magnetic_order": "none"}, "run_times": {"this_property": ["HSE06 single point, 2 runs (18 atoms): 13 s (32 k-points) and 23 s (75 k-points) on 16 vCPUs.", "HSE06+SOC single point (18 atoms, 32 k-points): 76 s on 16 vCPUs (AMD EPYC).", "Together these used 30 vCPU-minutes."]}}